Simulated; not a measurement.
{"property": "cleavage", "host": "Ti2N", "host_structure": "anti-rutile-type", "plane": "(1 1 0)", "series": ["The cleavage of anti-rutile-type Ti2N", "The cleavage of anti-rutile-type crystals on (1 1 0)"], "definition": "The work of separation is the energy to part the crystal at a cut, per unit area, and so is the sum of the two new faces' energies. The rigid one moves the two sides apart with no atom relaxed, and the traction is its slope with the opening. The rigid values are those of the cut that is given, which of those that were tried is the weakest rigidly, without spin. The relaxed ones are those of the slab's own cut, which relaxes lower, and to which any reconstruction, or start that names no cut, belongs. The lowest work also counts any wider cell that was searched. Griffith's toughness is the stress intensity at which a sharp mode-I crack on this plane releases the lowest work, by anisotropic elasticity in plane strain. It is given as a range over the directions of the crack's front. It leaves out lattice trapping and plastic flow, so a ductile metal's real toughness is far higher. The z axis is the plane's normal, so a slab's upper face is (1 1 0).", "method": "r²SCAN in VASP 6.6.1 (a patched build), on 30 atoms that are 17.4 Å thick, in a cell of 3.02 × 6.98 Å, with about 12.5 Å of vacuum once they're apart. The learned potential PET-MAD ranked 13 cuts of the plane's own cell, and searched the lowest for other forms, in 168 relaxations from shakes and bursts of heat. It searched 3 doubled cells likewise, for reconstructions and stepped cuts, in 1542 more. r²SCAN then relaxed the starts that are listed, and every value and structure here is DFT's. No atom was added or removed, and a reconstruction of a longer period would be missed. Forms in which N or O pairs as in a molecule were left out, where there was any other. Proposed forms in which a layer peels off were left out, since in a metastable crystal they begin another phase. So were clean faces on which the search's heat or hard shakes had put an atom on another element's site, or sunk one metal below another, which takes diffusion. The slab's middle, with 10 of its atoms, was held as in the crystal. The rest was relaxed on 24 k-points, and the energy is on 72 k-points, with Methfessel–Paxton smearing of 0.2 eV and, where its faces differ, a dipole correction. A relaxation had that only if the slab has a gap and its two vacuum levels differ by over 1 eV. The closed cell has the same points in the plane, and its cut was opened by lengthening its third vector, with fewer points along that as it opens, which can move the curve's tail by up to 3% of the work. All values are from plane waves to 600 eV and the PAW datasets Ti_sv_GW and N_GW_new. Stresses were corrected for the basis's Pulay stress. Moments, parallel on each face, were tried on any d elements among the atoms that lose bonds, and then also on any C or N that loses about three or more. A magnetic state is given if it's over 4 meV lower, so where moments are just setting in, a traction can be too high by a few per cent of the peak. PBEsol, RPBE and r²SCAN+rVV10 repeated the key energies, and the traction at r²SCAN's peak, as single points on its structures, strained to their own lattices, but for r²SCAN+rVV10, which is on r²SCAN's. The other functionals had the starting moments of r²SCAN's magnetic states, and tried no others. Bader's charges are from critic2. Neighbours are listed out to 2.53 Å, or to 1.22 times the nearest one's distance if that is more, and gaps are those on the k-mesh. There is no spin–orbit coupling, zero-point motion or temperature.", "known_errors": "The main method missed its check against published measurements, most of them taken from abstracts or at second hand: Griffith's toughness was off by 64% (1.3 MPa√m) at the median of 12 measured planes of metallic crystals, and too low in 9, as plastic flow adds to the real one, and the order was right in 60% of the pairs whose measurements differ by over 30%. The plane of lowest toughness was one that is seen to cleave most readily in 36 of 47 crystals. In a sample of planes, a finer k-mesh or a thicker slab moved the work by under 1%, but by 3% where a face reconstructs deeply. Single points in a second code, our DFT code, on the same structures gave most works within 2%, and all within about 4%. With dispersion a slab still attracts its images: twice the vacuum raised such functionals' works by up to 0.013 J/m², which is 3% of a layered crystal's. A harder search of the wider cells was then added wherever a wider form competes, except in metallic elements, but such a plane may have a still lower one. The traction is that of the cut of the lowest rigid work, and on the learned potential another cut's peak is over 10% lower in 4% of planes.", "doubts": ["Some of these results are doubtful; see the notes after them."], "rigid_work_of_separation_J_per_m2": {"r2SCAN": 5.4, "PBEsol": 5.63, "RPBE": 4.61, "r2SCAN+rVV10": 5.9}, "relaxed_work_of_separation_J_per_m2": {"r2SCAN": 4.95, "PBEsol": 5.22, "RPBE": 4.27, "r2SCAN+rVV10": 5.43}, "agreement_on_the_lowest_work": "The methods span 1.16 J/m², or 23% of their mean size.", "peak_traction_GPa": {"r2SCAN": 35.9, "PBEsol": 37.2, "RPBE": 31.3, "r2SCAN+rVV10": 37.3}, "agreement_on_the_traction": "The methods span 6 GPa, or 17% of their mean size.", "opening_at_the_peak_r2SCAN_ang": 0.53, "Griffith_toughness_r2SCAN_MPa_sqrt_m": [1.09, 1.4], "stiffness_along_the_normal_r2SCAN_GPa": 420, "cut": {"bonds_broken_in_the_cell": "3 Ti–N of 2.07 Å", "outermost_atoms": "1 Ti on the upper face and 2 Ti + 2 N on the lower", "gap_between_its_atomic_planes_ang": 1.42, "bonds_broken_per_nm2": 14.2, "rigid_work_per_broken_bond_r2SCAN_eV": 2.37}, "perfect_crystal_r2SCAN": {"space_group": "P4_2/mnm (136)", "conventional_cell_to_which_the_indices_refer": {"a_ang": 4.935, "c_ang": 3.022}, "atoms": [{"element": "Ti", "neighbours_ang": "3 N at 2.072", "bader_charge_e": 1.01}, {"element": "N", "neighbours_ang": "6 Ti at 2.072", "bader_charge_e": -2.03}]}, "rigid_opening_r2SCAN": {"columns": ["opening_ang", "energy_J_per_m2", "traction_GPa", "largest_moment_muB"], "rows": ["0 | 0.0 | -0.01 | –", "0.15 | 0.174 | 20.9 | –", "0.3 | 0.577 | 31.4 | –", "0.45 | 1.087 | 35.5 | –", "0.53 | 1.375 | 35.9 | –", "0.6 | 1.626 | 35.6 | –", "0.8 | 2.306 | 31.5 | 0.35", "1.05 | 3.018 | 25.4 | 0.38", "1.4 | 3.763 | 17.2 | –", "1.9 | 4.432 | 10.1 | –", "2.6 | 4.898 | 4.79 | 0.66", "3.6 | 5.243 | 1.63 | 0.6", "apart | 5.396 | – | 0.69"]}, "starts_on_the_coarser_mesh_r2SCAN": [{"start": "the rigid cut", "cut": {"bonds_broken_in_the_cell": "2 Ti–N of 2.07 Å", "outermost_atoms": "1 Ti on both faces", "gap_between_its_atomic_planes_ang": 0.66}, "work_J_per_m2": 5.31}, {"start": "the rigid cut", "cut": {"bonds_broken_in_the_cell": "3 Ti–N of 2.07 Å", "outermost_atoms": "1 Ti on the upper face and 2 Ti + 2 N on the lower", "gap_between_its_atomic_planes_ang": 1.42}, "work_J_per_m2": 5.09}, {"start": "the rigid cut", "work_J_per_m2": 6.87}, {"start": "the potential's lowest", "work_J_per_m2": 5.05}, {"start": "a trial of moments", "cut": {"bonds_broken_in_the_cell": "3 Ti–N of 2.07 Å", "outermost_atoms": "1 Ti on the upper face and 2 Ti + 2 N on the lower", "gap_between_its_atomic_planes_ang": 1.42}, "work_J_per_m2": 5.07}, {"start": "a trial of moments", "work_J_per_m2": 4.97}, {"start": "a trial of moments that has some on C or N", "work_J_per_m2": 4.97}, {"start": "a shake of the best", "work_J_per_m2": 4.95, "ended": "as the one given"}, {"start": "the potential's lowest", "cells": 2, "cut": "another, which is stepped", "work_J_per_m2": 4.98}, {"start": "the potential's lowest", "cells": 2, "cut": "another, which is stepped", "work_J_per_m2": 5.05}, {"start": "the potential's lowest", "cells": 2, "cut": "another, which is stepped", "work_J_per_m2": 5.06}], "relaxed_slab_r2SCAN": {"its_own_cut": {"bonds_broken_in_the_cell": "5 Ti–N of 2.07 Å", "outermost_atoms": "1 N on the upper face and 2 Ti + 1 N on the lower", "shape": "it shares one atomic plane's atoms between the sides"}, "work_function_eV": {"upper_face": 3.18, "lower_face": 3.59}, "moment_muB_per_cell": 2.34, "outermost_atoms_of_the_upper_face": [{"element": "N", "depth_ang": 0.0, "moved_outwards_ang": -1.48, "moved_sideways_ang": 1.81, "neighbours_ang": "2 Ti at 2.003, 2 Ti at 2.161, 1 Ti at 2.189", "bader_charge_e": -1.78, "moment_muB": 0.0}, {"element": "Ti", "depth_ang": 0.03, "moved_outwards_ang": -0.09, "moved_sideways_ang": 0.5, "neighbours_ang": "2 N at 2.003, 1 N at 2.029", "bader_charge_e": 1.31, "moment_muB": 0.0}, {"element": "Ti", "depth_ang": 0.61, "moved_outwards_ang": -0.01, "moved_sideways_ang": 0.26, "neighbours_ang": "2 N at 2.081, 2 N at 2.161", "bader_charge_e": 1.31, "moment_muB": 0.01}, {"element": "Ti", "depth_ang": 1.95, "moved_outwards_ang": 0.06, "moved_sideways_ang": 0.03, "neighbours_ang": "1 N at 2.041, 2 N at 2.068", "bader_charge_e": 0.98, "moment_muB": 0.0}, {"element": "N", "depth_ang": 2.0, "moved_outwards_ang": 0.01, "moved_sideways_ang": 0.06, "neighbours_ang": "1 Ti at 2.041, 4 Ti at 2.079, 1 Ti at 2.105", "bader_charge_e": -2.0, "moment_muB": 0.0}], "outermost_atoms_of_the_lower_face": [{"element": "N", "depth_ang": 0.0, "moved_outwards_ang": 0.07, "moved_sideways_ang": 0.0, "neighbours_ang": "4 Ti at 2.056, 1 Ti at 2.154", "bader_charge_e": -1.86, "moment_muB": -0.03}, {"element": "Ti", "depth_ang": 0.2, "moved_outwards_ang": -0.13, "moved_sideways_ang": 0.04, "neighbours_ang": "2 N at 2.055", "bader_charge_e": 0.72, "moment_muB": 0.45}, {"element": "Ti", "depth_ang": 0.2, "moved_outwards_ang": -0.13, "moved_sideways_ang": 0.04, "neighbours_ang": "2 N at 2.056", "bader_charge_e": 0.72, "moment_muB": 0.45}, {"element": "Ti", "depth_ang": 1.5, "moved_outwards_ang": -0.01, "moved_sideways_ang": 0.0, "neighbours_ang": "1 N at 2.067", "bader_charge_e": 0.2, "moment_muB": 0.61}, {"element": "Ti", "depth_ang": 2.15, "moved_outwards_ang": -0.01, "moved_sideways_ang": 0.0, "neighbours_ang": "2 N at 2.079, 1 N at 2.154", "bader_charge_e": 1.0, "moment_muB": -0.02}], "structure": {"cell_ang": [[3.022, 0.0, 0.0], [0.0, 6.979, 0.0], [0.0, 0.0, 29.9]], "atoms_ang": ["Ti 0.000 3.489 8.337", "Ti -1.511 2.108 6.384", "Ti -1.511 -2.113 6.382", "N 0.000 3.486 6.183", "N -1.511 3.488 9.765", "Ti 0.000 -0.003 7.680", "Ti 0.000 6.978 11.811", "Ti -1.511 5.563 9.700", "Ti -1.511 1.414 9.699", "N 0.000 6.978 9.748", "N -1.511 6.979 13.229", "Ti 0.000 3.490 11.156", "Ti 0.000 10.468 15.301", "Ti -1.511 9.051 13.229", "Ti -1.511 4.906 13.229", "N 0.000 10.468 13.229", "N -1.511 10.468 16.718", "Ti 0.000 6.979 14.646", "Ti 0.000 14.030 18.794", "Ti -1.511 12.540 16.718", "Ti -1.511 8.396 16.718", "N 0.000 13.957 16.718", "N -1.511 14.022 20.218", "Ti 0.000 10.423 18.137", "Ti 0.000 17.945 22.186", "Ti -1.511 16.063 20.266", "Ti -1.511 11.923 20.061", "N 0.000 17.473 20.213", "N -1.511 19.259 22.221", "Ti 0.000 13.700 21.612"]}}, "notes_on_the_results": {"doubts": ["From either of two starts, a single point for PBEsol's value kept under half the moments of the state that it repeats, so it may be another magnetic state's.", "From either of two starts, a single point for RPBE's value kept under half the moments of the state that it repeats, so it may be another magnetic state's.", "r²SCAN gave the host's atoms at the faces moments of up to 0.69 μB, though the crystal isn't a magnet. It tends to overstate metals' magnetism."]}, "run_times": ["r²SCAN relaxation of the crystal, in VASP (6 atoms): 435 s on 32 vCPUs (AMD EPYC).", "a search of cuts and their faces on the learned potential PET-MAD (30 atoms): 429 s on 16 vCPUs (Intel Xeon).", "r²SCAN relaxation of a slab, in VASP, 14 runs (30 to 60 atoms): 1,449 to 32,830 s each on 32 vCPUs (AMD EPYC, Intel Xeon).", "r²SCAN relaxation of a slab, from a shake, in VASP (30 atoms): 4,843 s on 32 vCPUs (Intel Xeon).", "r²SCAN single point of a slab, in VASP, 6 runs (30 atoms): 356 to 4,970 s each on 32 vCPUs (AMD EPYC, Intel Xeon).", "r²SCAN single point of the closed cell, in VASP (30 atoms): 684 s on 32 vCPUs (Intel Xeon).", "r²SCAN single point of a partly opened cut, in VASP, 11 runs (30 atoms): 812 to 11,838 s each on 32 vCPUs (AMD EPYC, Intel Xeon).", "PBEsol relaxation of the crystal, in VASP (6 atoms): 79 s on 32 vCPUs (Intel Xeon).", "PBEsol single point of the closed cell, in VASP (30 atoms): 520 s on 32 vCPUs (AMD EPYC).", "PBEsol single point of a slab, in VASP, 4 runs (30 atoms): 2,213 to 2,506 s each on 32 vCPUs (AMD EPYC, Intel Xeon).", "PBEsol single point of a partly opened cut, in VASP (30 atoms): 749 s on 32 vCPUs (AMD EPYC).", "RPBE relaxation of the crystal, in VASP (6 atoms): 100 s on 32 vCPUs (AMD EPYC).", "RPBE single point of the closed cell, in VASP (30 atoms): 478 s on 32 vCPUs (AMD EPYC).", "RPBE single point of a slab, in VASP, 4 runs (30 atoms): 2,463 to 4,276 s each on 32 vCPUs (AMD EPYC).", "RPBE single point of a partly opened cut, in VASP (30 atoms): 672 s on 32 vCPUs (AMD EPYC).", "r²SCAN+rVV10 single point of the closed cell, in VASP (30 atoms): 584 s on 32 vCPUs (AMD EPYC).", "r²SCAN+rVV10 single point of a slab, in VASP, 2 runs (30 atoms): 4,817 to 4,900 s each on 32 vCPUs (AMD EPYC, Intel Xeon).", "r²SCAN+rVV10 single point of a partly opened cut, in VASP (30 atoms): 669 s on 32 vCPUs (Intel Xeon).", "a search of faces in a wider cell on the learned potential PET-MAD, 6 runs (60 atoms): 788 to 2,099 s each on 16 vCPUs (AMD EPYC).", "r²SCAN phonons and stiffness of the unstrained crystal, in VASP (24 atoms): 3,327 s on 32 vCPUs (AMD EPYC)."]}